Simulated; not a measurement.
{"title": "Diffusion of Na through Cu, by vacancies", "series": ["Guests in Cu, on the host's site", "Na in elemental metals, on the host's site"], "method": "Plane-wave PAW DFT in our DFT code, in a neutral periodic cell of the ideal crystal, of fixed size, at 0 K, with no zero-point energy or spin–orbit coupling. The learned potential PET-MAD-S 1.6 proposed starting structures, and gives none of the values. r²SCAN relaxed them with quicker settings: a 2×2×2 k-mesh, a smearing of 0.2 eV, coarser grids, larger cores for a host's late metals, and plane waves that fade out around 390 eV. r²SCAN's energies are single points at those structures, on a 6×6×6 mesh (interpolated from a coarser one) with that cutoff at 450 eV and a search for lower electronic and magnetic states, and are extrapolated from a smearing of 0.1 eV to none. PBEsol, RPBE and optB86b-vdW gave single points on the coarse mesh, with spin only where r²SCAN has moments and with those structures stretched to each one's own lattice, and take r²SCAN's correction for the mesh.", "search": "The potential found 3 forms and tried 33 paths between them. r²SCAN then made 4 relaxations, screened the saddles that could matter by single points, and made 3 climbing-image elastic bands, from bent starts. No saddle's vibrations were calculated. The search allows one vacancy, within 4.6 Å of the guest, and at most one host atom on a wrong site, so it leaves out clusters of vacancies. This is diffusion through the perfect lattice, while in a real film grain boundaries are often much faster.", "definitions": "The migration barrier is the highest saddle of the lowest path found on which the guest can travel without end, over the defect's lowest form. The pair has to travel as a whole, so the vacancy must also get round the guest, or leave it and come back. A binding energy is positive where the two attract. The activation energies are the highest saddle over the lone guest on its site, with and without the cost of making the vacancy, and hold at low temperature while few guests are paired. But where a vacancy costs less than the binding energy, most guests on these sites are paired in equilibrium, so the one with equilibrium vacancies counts from the pair, and equals the migration barrier. Clusters aren't allowed for. A guest that prefers another sort of site has to pay that difference too. A removed host atom joins the host. A relaxation volume is by how much the defect would swell a free crystal, and directions are on the conventional cell's three axes.", "known_errors": "Against measurements, the main method's activation energies were 7% off on average (0.23 eV, and at worst 32% too low, for Pt in Pt) for self-diffusion in 9 metals, and 6% off on average (0.22 eV, and at worst 17% too high, for Al in Zr) for 14 solutes in Ni, W, Ti and Zr. Differences between guests in one host were off by 0.28 eV, which is 74% of their mean size, and 10 of the 11 over 0.3 eV had the right sign. That misses our mark for the differences. The barrier wasn't checked apart from the other terms. In tests, a final mesh 1.6 times as dense moved 9 barriers by 0.01 eV on average (0.4% of their size, and 0.03 eV at most), and 21 vacancies' formation energies by 0.03 eV on average (1.4% of their size, and 0.13 eV at most). Cells of twice the size moved 14 barriers by 0.09 eV on average (3.0% of their size, and 0.39 eV at most), and 12 vacancies' formation energies by 0.07 eV on average (2.3% of their size, and 0.29 eV at most). VASP in our DFT code's place moved 7 barriers by 0.01 eV on average (0.3% of their size, and 0.02 eV at most), and 4 vacancies' formation energies by 0.01 eV on average (0.3% of their size, and 0.02 eV at most). The search can miss a lower path or form. Of 53 routes that a test searched again, twice as hard and with other potentials, 4 ended with a saddle or a resting form over 0.1 eV lower, and 2 with one that much higher, by up to 23% of the barrier. Binding energies are less sure in proportion. The denser mesh moved 7 of them by 0.03 eV on average (9% of their size, and 0.06 eV at most), and the larger cells moved 10 by 0.04 eV (10%, and 0.14 eV at most).", "host": {"name": "Cu", "structure": "face-centred cubic", "space_group": "Fm-3m (225)", "r²SCAN lattice constants, Å": [3.576, 3.576, 3.576], "r²SCAN bulk modulus, GPa": 162, "supercell": "108 sites, at least 10.73 Å from their images"}, "values": {"migration barrier, eV": {"r²SCAN": 0.8, "PBEsol": 0.83, "RPBE": 0.67, "optB86b-vdW": 0.73}, "vacancy's formation energy, eV": {"r²SCAN": 1.16, "PBEsol": 1.25, "RPBE": 0.96, "optB86b-vdW": 1.14}, "activation energy with equilibrium vacancies, eV": {"r²SCAN": 1.61, "PBEsol": 1.72, "RPBE": 1.31, "optB86b-vdW": 1.55}, "binding energy of the lowest pair, eV": {"r²SCAN": 0.35, "PBEsol": 0.35, "RPBE": 0.32, "optB86b-vdW": 0.32}, "activation energy at a fixed concentration of vacancies, eV": {"r²SCAN": 0.45, "PBEsol": 0.47, "RPBE": 0.35, "optB86b-vdW": 0.41}, "r²SCAN binding energy of a pair 4.38 Å apart, partly with the quicker settings, eV": -0.02, "the path's highest hop that moves the guest": {"in which": "the guest moves 1.58 Å", "its top over the lowest pair, eV": {"r²SCAN": 0.09, "PBEsol": 0.1, "RPBE": 0.08, "optB86b-vdW": 0.1}}, "directions": "That barrier is for travel in all three dimensions.", "agreement": "r²SCAN, PBEsol, RPBE and optB86b-vdW put the migration barrier from 0.67 to 0.83 eV, a spread of 20% of r²SCAN's value."}, "rates": {"about": "Each is log₁₀ of a rate in s⁻¹, as ν exp(−E/kT) with that functional's energy. ν is 3.3 THz, the frequency in a sine-shaped well of the limiting hop's r²SCAN height, length and mass. That leaves out the entropy and the number of equivalent hops, which can add two or more decades, and an error of 0.1 eV is 0.75 decades at 400 °C.", "one pair's passages over the highest saddle": {"100 °C": {"r²SCAN": 1.7, "PBEsol": 1.3, "RPBE": 3.4, "optB86b-vdW": 2.7}, "400 °C": {"r²SCAN": 6.5, "PBEsol": 6.3, "RPBE": 7.5, "optB86b-vdW": 7.1}, "800 °C": {"r²SCAN": 8.7, "PBEsol": 8.6, "RPBE": 9.4, "optB86b-vdW": 9.1}}, "one guest atom's, with equilibrium vacancies": {"100 °C": {"r²SCAN": -9.2, "PBEsol": -10.8, "RPBE": -5.2, "optB86b-vdW": -8.4}, "400 °C": {"r²SCAN": 0.5, "PBEsol": -0.4, "RPBE": 2.7, "optB86b-vdW": 0.9}, "800 °C": {"r²SCAN": 5.0, "PBEsol": 4.4, "RPBE": 6.3, "optB86b-vdW": 5.2}}}, "the lowest form, in r²SCAN": {"form": "The guest is on a site of Cu, 0.47 Å from its centre. Empty site: Cu (2.1 Å from the guest).", "guest's nearest atoms' distances, Å": {"Cu": [2.52, 2.52, 2.52, 2.52, 2.64, 2.64, 2.81, 2.81, 2.81, 2.81, 2.97, 3.21, 3.21]}, "guest's Bader charge, e": 0.75, "guest's Bader volume, Å³": 7.2, "guest's moment, μB": 0.0, "relaxation volume, Å³": 4.2, "atoms around the guest (x y z from it, Å)": "Cu 1.55 1.95 -0.38; Cu 1.55 -1.95 -0.38; Cu -0.38 1.95 1.55; Cu -0.38 -1.95 1.55; Cu 1.51 0.00 -2.17; Cu -2.17 0.00 1.51; Cu -0.31 1.80 -2.13; Cu -2.13 -1.80 -0.31; Cu -2.13 1.80 -0.31; Cu -0.31 -1.81 -2.13; Cu -2.10 0.00 -2.10; Cu 3.19 0.00 -0.33; Cu -0.33 0.00 3.19"}, "the highest saddle, in r²SCAN": {"on a hop in which": "an atom of Cu moves 2.41 Å", "that atom's nearest atoms' distances, Å": {"Cu": [2.33, 2.34, 2.34, 2.36, 2.72, 2.75, 2.77, 2.78], "Na": [2.97]}, "guest's nearest atoms' distances, Å": {"Cu": [2.54, 2.54, 2.55, 2.56, 2.63, 2.63, 2.73, 2.73, 2.74, 2.75, 2.83, 2.97]}, "guest's Bader charge, e": 0.75, "guest's Bader volume, Å³": 6.9, "guest's moment, μB": 0.0, "relaxation volume, Å³": 5.6, "atoms around the guest (x y z from it, Å)": "Cu 1.68 1.89 -0.19; Cu -0.25 -1.91 1.65; Cu 1.66 -1.92 -0.26; Cu -0.37 1.94 1.63; Cu 1.64 0.00 -2.06; Cu -2.09 -0.01 1.60; Cu -2.01 -1.83 -0.22; Cu -0.18 1.81 -2.03; Cu -0.18 -1.82 -2.04; Cu -2.04 1.82 -0.24; Cu -1.98 -0.01 -2.02; Cu 1.58 0.85 2.37; Cu 3.32 0.01 -0.19; Cu -0.36 -0.04 3.35"}, "path": {"about": "Energies here are r²SCAN's with the quicker settings, over form A, which is the lowest with the final ones. These hops can be repeated without end, and each round advances the guest by 1.26 Å along [0 1 -1] on average.", "forms": {"A": {"energy, eV": 0.0, "form": "The guest is on a site of Cu, 0.47 Å from its centre. Empty site: Cu (2.1 Å from the guest)."}, "B": {"energy, eV": 0.38, "form": "The guest is on a site of Cu, 0.01 Å from its centre. Empty site: Cu (4.4 Å from the guest)."}}, "hops": [{"from": "A", "to": "B", "in which": "an atom of Cu moves 2.41 Å", "top, eV": 0.83}, {"from": "B", "to": "A", "in which": "an atom of Cu moves 2.41 Å", "top, eV": 0.83}, {"from": "A", "to": "A", "in which": "the guest moves 1.58 Å", "top, eV": 0.08}]}, "run_times": ["r²SCAN relaxation of the perfect supercell, in our DFT code (108 atoms): 44 s on 16 vCPUs (AMD EPYC).", "r²SCAN single points at the full cutoff, on the fine mesh with a search for lower electronic states, and on the coarse mesh, in our DFT code, 5 runs (107 to 108 atoms): 777 to 1,082 s each on 16 vCPUs (AMD EPYC).", "single points in PBEsol, RPBE, optB86b-vdW, in our DFT code, 4 runs (107 to 108 atoms): 155 to 1,147 s each on 8 vCPUs (AMD EPYC, Intel Xeon).", "relaxations of a reference crystal or molecule in each functional, in our DFT code, 4 runs (1 to 2 atoms): 7 to 15 s each on 8 vCPUs (AMD EPYC).", "a search for forms and paths with the learned potential PET-MAD-S 1.6, which only proposes structures (107 atoms): 403 s on 8 vCPUs (AMD EPYC).", "a stretch of the search for the lowest path, which is many r²SCAN relaxations and elastic bands, in our DFT code (107 atoms): 577 s on 16 vCPUs (AMD EPYC).", "r²SCAN single points at the full cutoff, on the fine mesh with a search for lower electronic states, and on the coarse mesh, in our DFT code (107 atoms): 1,666 s on 32 vCPUs (Intel Xeon).", "a search for single sites' forms with the learned potential PET-MAD-S 1.6, which only proposes structures, 2 runs (107 to 108 atoms): 54 to 131 s each on 4 vCPUs (AMD EPYC).", "r²SCAN relaxations of one site, in our DFT code, 2 runs (107 to 108 atoms): 44 to 48 s each on 8 vCPUs (AMD EPYC)."]}